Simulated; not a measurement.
{"formula": "C7H14ClN10O6Pr", "space_group": "P-1", "property": "orbital make-up of the electronic states", "method": {"name": "r²SCAN+rVV10, with Löwdin's projections of the states", "program": "our DFT code", "known_error": "In our tests on 61 crystals, our DFT code and VASP agreed within 0.05 eV on a centre and 1 point on a share nine times in ten, but another choice of orbitals often changes a share by 10 to 60% of itself, and typically moves a centre by 0.1 eV, or by 0.3 for an early metal's d and 0.7 for a metal's p."}, "notes": ["Our DFT code projects the states on free atoms' orbitals, made orthogonal by Löwdin's method, and our own script averages over energy, so counts and shares are approximate.", "A shell's centre is the mean energy of the middle 80% of its filled states, over all its element's atoms, and its marks are the means around their 10% and 90% points. Its count includes its share of the bonds, so a formally empty shell has one too.", "Energies are from the valence-band top, and states are counted down to −12 eV. A shell may have gaps between its marks, so its centre is a mean and needn't be a level. Weight in a distant band can pull a mark far out, and the centre too.", "The shares of the highest filled and the lowest empty state are means over any states that are degenerate with them. Those within 0.3 eV can differ, since a flatter band nearby can outweigh that state.", "The rest of the states lies in shells that aren't named, such as most elements' outer s, or in no orbital, as between the atoms. Most metals' empty p shells aren't projected on, so their neighbours' counts and shares take in part of that weight.", "The d shell of Pr is wide enough to take in part of the neighbours' states, so its weight in the filled states can be too high.", "The remaining notes are on the crystal's structure and ground state.", "Pr is calculated as trivalent, with its 4f electrons held in the core, so their moment and levels are left out. Its PAW file is pslibrary's, regenerated with an added f projector that was set by agreement with VASP.", "Pr's filled 4f level can really lie above the anions' bands, and narrow the gap greatly.", "The gap in r²SCAN+rVV10 is usually too narrow, unless a real 4f level lies inside it."], "caution": "Some of these results are doubtful; see the notes after them.", "values": {"filled_shells": {"Pr 5d": {"electrons_per_atom": 1.1, "centre_eV": -3.78, "lower_mark_eV": -7.4, "upper_mark_eV": -1.4}, "C 2p": {"electrons_per_atom": 2.3, "centre_eV": -5.9, "lower_mark_eV": -9.7, "upper_mark_eV": -2.5}, "O 2p": {"electrons_per_atom": 4.7, "centre_eV": -3.67, "lower_mark_eV": -7.5, "upper_mark_eV": -1.1}, "N 2p": {"electrons_per_atom": 3.4, "centre_eV": -4.76, "lower_mark_eV": -10.3, "upper_mark_eV": -0.8}, "H 1s": {"electrons_per_atom": 0.5, "centre_eV": -6.18, "lower_mark_eV": -9.6, "upper_mark_eV": -2.8}, "Cl 3p": {"electrons_per_atom": 5.6, "centre_eV": -1.49, "lower_mark_eV": -2.3, "upper_mark_eV": -0.9}}, "shares_within_0.3_eV_of_the_valence_band_top_percent": {"N 2p": 85, "C 2p": 6, "O 2p": 5, "Cl 3p": 1, "H 1s": 1, "the rest": 3}, "shares_within_0.3_eV_of_the_conduction_band_bottom_percent": {"N 2p": 83, "C 2p": 5, "Pr 5d": 3, "O 2p": 2, "H 1s": 2, "the rest": 5}, "shares_of_the_highest_filled_state_percent": {"N 2p": 78, "O 2p": 11, "C 2p": 6, "H 1s": 1, "Cl 3p": 1, "the rest": 3}, "shares_of_the_lowest_empty_state_percent": {"N 2p": 82, "C 2p": 5, "Pr 5d": 3, "O 2p": 3, "H 1s": 1, "the rest": 6}}, "structure": {"cell": {"a": 8.941, "b": 9.946, "c": 9.567, "alpha": 66.59, "beta": 72.77, "gamma": 86.95}, "sites": [["Pr", "2i", 0.1038, 0.0637, 0.1656], ["C", "2i", 0.0759, 0.7952, 0.5419], ["C", "2i", 0.1224, 0.7707, 0.0226], ["C", "2i", 0.1585, 0.6675, 0.6345], ["C", "2i", 0.2385, 0.6734, 0.0971], ["C", "2i", 0.3005, 0.0302, 0.5853], ["C", "2i", 0.3234, 0.5626, 0.4419], ["C", "2i", 0.3731, 0.5526, 0.909], ["O", "2i", -0.0202, 0.8543, 0.6209], ["O", "2i", 0.0855, 0.7503, 0.9157], ["O", "2i", 0.0684, 0.8688, 0.0722], ["O", "2i", 0.115, 0.8342, 0.3932], ["O", "2i", 0.1692, 0.069, 0.6883], ["O", "2i", 0.2838, 0.1278, 0.8915], ["N", "2i", 0.1136, 0.4318, 0.6276], ["N", "2i", 0.1922, 0.4224, 0.1309], ["N", "2i", 0.1842, 0.3595, 0.5452], ["N", "2i", 0.1998, 0.561, 0.5649], ["N", "2i", 0.241, 0.3452, 0.0484], ["N", "2i", 0.2752, 0.5539, 0.0466], ["N", "2i", 0.3139, 0.435, 0.4289], ["N", "2i", 0.3539, 0.42, 0.9098], ["N", "2i", 0.4376, 0.6711, 0.355], ["N", "2i", 0.468, 0.6663, 0.7909], ["H", "2i", 0.0845, 0.6108, 0.7564], ["H", "2i", 0.1567, 0.1761, 0.6289], ["H", "2i", 0.1856, 0.6272, 0.226], ["H", "2i", 0.2381, 0.1039, 0.8216], ["H", "2i", 0.2663, 0.7121, 0.6374], ["H", "2i", 0.2717, 0.0331, 0.4812], ["H", "2i", 0.3462, 0.7397, 0.0673], ["H", "2i", 0.3284, 0.9204, 0.6539], ["H", "2i", 0.3809, 0.0776, 0.8886], ["H", "2i", 0.4021, 0.107, 0.547], ["H", "2i", 0.407, 0.7755, 0.334], ["H", "2i", 0.447, 0.3607, 0.2913], ["H", "2i", 0.4978, 0.7501, 0.8153], ["H", "2i", 0.4798, 0.3422, 0.7377], ["Cl", "2i", 0.4219, 0.0409, 0.1806]], "relaxed_in": "r²SCAN+rVV10", "starting_structure": "a measured one from the Crystallography Open Database"}, "ground_state": {"method": "r²SCAN+rVV10", "program": "our DFT code", "energy_above_hull_meV_per_atom": 208, "magnetic_order_without_4f_moments": "none"}, "notes_on_the_results": {"notes": ["What a shell has below the lowest energy that is counted, as in the 2s bands of N, O and F, is left out, so its count can be short. That limit may run through a band here, so the marks and centres of N 2p may depend on it.", "The remaining notes are on the crystal's structure and ground state.", "The crystal's relaxation moved far from the starting structure.", "Its volume ends 7% smaller and its cell's c ends 6% shorter than in the measured structure from which it began. The calculation leaves out thermal and zero-point expansion."]}, "run_times": {"this_property": ["Our DFT code, r²SCAN+rVV10 single point with density of states (78 atoms, 3×3×3 k-mesh, 294-point k-mesh for the density of states): 5.6 min on 16 vCPUs (AMD EPYC)."]}}